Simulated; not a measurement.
{"molecule": "SiH2(OH)", "what": "The cross section and rate for the ionisation of dihydrido(hydroxo)silicon by electrons, with its polarisability, in the gas", "formula": "H3OSi", "ligands": {"OH": "hydroxo"}, "about": "Each species is calculated as one molecule in vacuum, in its lowest form found. Molecules are chosen to fill series, and some have never been made.", "series": ["The ions of MH2(OH), in the gas", "The ions of Si(OH)X2, in the gas", "The ions of SiH2X, in the gas", "The ions of SiHₙ(OH), in the gas", "The ions of SiH₃₋ₙ(OH)ₙ, in the gas", "The ions of SiH2(OH)ₙ, in the gas"], "method": {"structure": "The lowest form found of the neutral, a doublet, from starts that the learned potential OrbMol-v2 proposed. It was relaxed in ωB97X-D3(BJ), in PySCF.", "cross_section": "The binary-encounter-Bethe (BEB) model of Kim and Rudd (Phys. Rev. A 50, 3954), a formula with no fitted constant, on the binding and kinetic energies of Hartree–Fock orbitals from PySCF 2.15.1. Those are in def2-TZVP. The level with the largest share (96%) of the orbital that ωB97X-D3(BJ)'s ion lacks is moved to ωB97M-V's vertical ionisation energy, as is any that lies above that, and the others keep Hartree–Fock's energies, which are often too deep. The rates depend strongly on those levels, so they're rougher than the peak. It's the total over all the ions that a collision gives, but leaves out excitation followed by autoionisation. Orbitals of like energies are listed together. Atoms beyond Ne have that basis uncontracted, and SBKJC core potentials, after Huo and Kim (Chem. Phys. Lett. 319, 576). Ionisation from those cores is left out.", "on_G₀W₀'s_levels": "The same sum, on ωB97X-D3(BJ)'s orbitals in that basis, with their binding energies from PySCF's G₀W₀ (density-fitted, by analytic continuation), and with no level moved. Each estimates a band of the photoelectron spectrum, without spin–orbit coupling, though beyond about 20 eV a real band often breaks up into satellites. Levels that DFT puts deeper than 40 eV only keep DFT's energies, and are marked so. A level's make-up is Löwdin's, in the free atoms' orbitals. Each spin has levels of its own, which only roughly stand for the ion's multiplets.", "dipole_and_polarisability": "ωB97M-V without its VV10 term, in PySCF, with all electrons in x2c-TZVPPall and diffuse functions. The polarisability is the electronic part alone, from the dipole in small static fields."}, "checks_against_measurements": ["On 13 measured peak cross sections of main-group molecules (etchants, CO2 and halides of Si, Ga, Ge and Sn), BEB on Hartree–Fock's levels is off by a mean of 1.54 Å² (20.6%), and it misses the limits that were set beforehand (20% in values, 50% in their differences, and 85% of those with the right sign). Its mean signed error is -9.8%, and its largest is 3.71 Å². Its differences between related molecules are 38% off, and 10 of the 11 that are clearly not zero have the right sign. On those 13, BEB on G₀W₀'s levels is off by 22.7%, and misses the limits too. On 7 more (alcohols, oxides of nitrogen and C2H2), which are too few to judge, the two are off by 12.5% and 20.6%, or 16.1% and 19.5% with a rough value for SiMe4.", "The rates, and the cross sections away from the peak, aren't checked.", "On 240 measured photoelectron bands up to 20 eV, of 50 small closed-shell molecules with no metal (matched in order), G₀W₀ is off by a mean of 0.24 eV (1.6%) and at most 1.0 eV, which passes the limit of 3% that was set beforehand. On 58 measured first bands of closed shells, many with heavy atoms, G₀W₀ is off by a mean of 0.15 eV (1.3%) and at most 0.5 eV, which passes the limit of 3% that was set beforehand. Radicals' aren't checked.", "On 16 measured polarisabilities (of hydrides, halides, three metallocenes and OsO4), ωB97M-V is off by a mean of 0.31 Å³ (3.6%), which passes the limit of 6% that was set beforehand, as do its trends. It had no case like this one, so this counts as unchecked."], "vertical_ionisation_energy_eV": {"ωB97M-V": 8.19, "PBE0-D3(BJ)": 8.42, "r²SCAN-D4": 8.45, "B2GP-PLYP-D3(BJ)": 8.29, "CCSD(T)": 8.3}, "Hartree–Fock_orbitals_[binding_eV,kinetic_eV,electrons]": [[9.0, 19.0, 1, "moved to the ionisation energy"], [12.6, 22.8, 1], [13.0, 23.7, 1], [14.2, 53.0, 1], [14.9, 40.8, 1], [14.9, 48.2, 1], [15.4, 48.6, 1], [16.9, 33.5, 1], [17.5, 34.4, 1], [20.2, 38.8, 1], [20.7, 33.5, 1], [36.6, 71.0, 2], [559.6, 794.4, 2]], "BEB_cross_section_Å²": {"10 eV": 0.264, "12 eV": 0.536, "15 eV": 1.06, "20 eV": 2.27, "30 eV": 4.08, "50 eV": 5.44, "70 eV": 5.69, "100 eV": 5.5, "200 eV": 4.33, "500 eV": 2.53, "1000 eV": 1.53}, "its_peak": {"eV": 71, "Å²": 5.69}, "BEB_rate_coefficient_for_Maxwellian_electrons_m³_per_s": {"kT = 2 eV": {"value": 2.9e-16, "with_the_methods'_highest_and_lowest_ionisation_energies": [2.5e-16, 2.9e-16]}, "kT = 3 eV": {"value": 1.7e-15, "with_the_methods'_highest_and_lowest_ionisation_energies": [1.6e-15, 1.7e-15]}, "kT = 5 eV": {"value": 9.2e-15, "with_the_methods'_highest_and_lowest_ionisation_energies": [8.6e-15, 9.2e-15]}, "kT = 10 eV": {"value": 4.2e-14, "with_the_methods'_highest_and_lowest_ionisation_energies": [4.1e-14, 4.2e-14]}}, "on_G₀W₀'s_levels": {"G₀W₀_levels_[binding_eV,kinetic_eV,electrons,make-up]": [[8.5, 20.9, 1, "61% Si 3p"], [12.1, 31.0, 1, "47% H 1s, 30% O 2p"], [12.5, 32.2, 1, "46% H 1s, 32% O 2p"], [13.0, 49.7, 1, "79% O 2p"], [13.6, 46.1, 1, "70% O 2p"], [13.9, 42.3, 1, "59% O 2p"], [14.2, 45.4, 1, "65% O 2p"], [15.9, 31.2, 1, "34% H 1s, 30% O 2p"], [16.4, 33.5, 1, "33% O 2p, 31% H 1s"], [19.1, 36.5, 1, "55% O 2p, 22% Si 3s"], [19.3, 32.9, 1, "48% O 2p, 28% Si 3s"], [31.7, 71.4, 2, "72% O 2s"], [523.2, 793.8, 2, "100% O 1s", "DFT's"]], "BEB_cross_section_Å²": {"10 eV": 0.189, "12 eV": 0.432, "15 eV": 1.08, "20 eV": 2.43, "30 eV": 4.36, "50 eV": 5.82, "70 eV": 6.09, "100 eV": 5.88, "200 eV": 4.63, "500 eV": 2.7, "1000 eV": 1.63}, "its_peak": {"eV": 71, "Å²": 6.09}, "BEB_rate_coefficient_for_Maxwellian_electrons_m³_per_s": {"kT = 2 eV": 2.4e-16, "kT = 3 eV": 1.6e-15, "kT = 5 eV": 9.3e-15, "kT = 10 eV": 4.5e-14}, "agreement": "Its first level, at 8.51 eV, is 4% above ωB97M-V's vertical ionisation energy. Its peak is 7% above that on Hartree–Fock's levels, and its rate at kT = 3 eV is 6% below theirs."}, "in_ωB97M-V": {"dipole_moment_D": 1.31, "mean_polarisability_Å³": 5.56}, "atoms_in_ωB97X-D3(BJ)_Å": "Si 0.000 0.000 0.000; H 0.776 0.472 1.175; H -0.883 1.091 -0.515; O 1.126 -0.436 -1.134; H 0.811 -0.652 -2.014", "run_times": ["ωB97X-D3(BJ) relaxations of a neutral species, with its vibrations, and its single points in four functionals and with spin–orbit coupling, and its ions at that structure, its Hartree–Fock orbitals and its dipole in small fields, in PySCF (5 atoms): 80 s on 4 vCPUs (AMD EPYC).", "ωB97X-D3(BJ) single points of a neutral and its cation, with the neutral's Hartree–Fock orbitals and G0W0 levels, in PySCF (5 atoms): 16 s on 4 vCPUs (Intel Xeon)."]}